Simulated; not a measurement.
{"material": "amorphous Si₆₀C₄₀ at 2.468 g/cm³", "nominal_atomic_percent": {"C": 40.0, "Si": 60.0}, "how_its_cells_were_made": "Learned potentials (NEPs) cooled 6 melts of about 100 atoms (starting temperature 3200 to 3700 K) at 7.2 to 130 K/ps, at the stated density. Of several coolings of each, the amorphous one of lowest energy was annealed by the learned potential PET-MAD. The amorphous ones were 6 from the NEP fitted to PBEsol. VASP, in r²SCAN+rVV10 without spin, then relaxed each glass's atoms at 0 K. Springs hindered gas molecules from forming while it was hot. The density is an input. So fast a quench leaves far more dangling bonds than a real film has, and the composition may really crystallise or unmix.", "cell": "Number 1 of 5. One cell's values scatter about the glass's.", "atoms_in_the_cell": {"C": 40, "Si": 60}, "structure": {"method": "A learned potential's quench, last relaxed in r²SCAN+rVV10 by our DFT code.", "cubic_cell_side_angstrom": 11.337, "positions_angstrom": {"C": [[0.06, 1.78, 11.29], [3.47, 1.82, 3.93], [10.57, 4.38, 8.84], [8.99, 7.5, 6.19], [2.49, 1.35, 1.34], [6.99, 1.54, 7.74], [0.64, 8.03, 5.07], [0.27, 10.19, 7.49], [8.49, 1.83, 0.91], [9.19, 1.09, 3.84], [7.22, 3.03, 3.23], [8.09, 3.44, 9.71], [6.83, 5.9, 4.68], [4.41, 10.42, 2.67], [9.44, 9.01, 3.49], [7.29, 11.09, 2.55], [6.64, 8.98, 4.78], [5.4, 1.78, 1.15], [4.06, 7.56, 4.01], [5.61, 3.28, 5.67], [0.54, 6.55, 10.76], [1.43, 5.91, 0.54], [6.87, 4.62, 0.59], [1.36, 0.69, 2.33], [10.44, 6.6, 2.53], [8.32, 6.79, 9.3], [10.14, 4.21, 0.74], [2.26, 2.96, 1.51], [10.21, 5.13, 5.42], [1.56, 8.74, 2.34], [10.04, 1.92, 7.11], [8.87, 10.65, 6.16], [0.44, 0.5, 5.37], [4.78, 4.49, 2.85], [11.19, 7.13, 7.9], [10.45, 3.58, 2.24], [2.54, 10.26, 4.88], [6.11, 0.51, 4.99], [10.26, 10.64, 1.3], [8.19, 4.48, 7.11]], "Si": [[6.11, 4.29, 4.23], [5.7, 0.68, 8.91], [8.98, 11.16, 9.63], [8.9, 7.67, 2.1], [6.29, 4.0, 10.18], [4.06, 0.84, 2.23], [2.46, 7.1, 5.2], [6.96, 0.64, 0.96], [0.92, 8.65, 8.37], [8.45, 3.58, 0.18], [9.89, 0.77, 0.19], [11.19, 3.49, 10.54], [6.01, 3.47, 1.83], [9.14, 10.76, 2.81], [0.45, 5.76, 9.01], [9.75, 9.12, 0.28], [5.25, 7.4, 8.18], [8.62, 1.89, 8.58], [0.5, 2.31, 1.76], [4.68, 1.7, 5.39], [1.8, 5.33, 3.81], [4.49, 6.36, 2.39], [5.85, 9.33, 6.53], [7.3, 1.22, 3.8], [8.52, 8.98, 5.14], [0.85, 9.94, 5.68], [5.0, 2.13, 10.67], [10.79, 6.92, 6.07], [6.71, 6.54, 1.03], [8.69, 5.01, 8.89], [0.82, 10.38, 1.41], [8.35, 5.79, 5.73], [6.87, 7.64, 10.1], [9.91, 0.81, 5.5], [3.02, 7.98, 7.45], [2.22, 6.88, 1.89], [1.64, 0.74, 11.01], [2.01, 4.19, 0.04], [2.72, 4.2, 9.1], [3.2, 9.28, 3.4], [9.32, 7.73, 8.06], [11.27, 8.16, 3.34], [3.85, 0.72, 7.47], [6.66, 3.35, 7.1], [8.97, 2.52, 2.65], [7.12, 0.05, 6.51], [0.39, 8.42, 10.63], [3.16, 3.53, 3.12], [10.91, 5.86, 0.89], [5.01, 4.96, 8.41], [5.84, 7.37, 4.54], [3.6, 10.01, 6.4], [6.88, 10.4, 10.33], [10.84, 5.01, 3.61], [10.02, 3.82, 6.96], [1.95, 0.63, 4.17], [0.41, 0.84, 7.29], [9.72, 10.04, 7.76], [2.17, 1.72, 8.74], [5.96, 10.39, 3.65]]}}, "density": {"method": "It's an input.", "g_per_cm3": 2.47}, "pressure": {"method": "The static pressure at that density, in r²SCAN+rVV10 by our DFT code.", "known_error": "It was within 1.5 GPa of VASP's in 19 films. It depends on the quench, and isn't a prediction of a deposited film's stress.", "gpa": -6.7}, "thermal_conductivity": {"method": "Calculated by the harmonic theory of Allen and Feldman, in r²SCAN+rVV10 without spin, by our plane-wave PAW DFT code. That relaxed the cell's atoms again at its volume, to 0.003 eV/Å, and found its force constants by perturbation theory, at 500 eV and the k-point (¼, ¼, ¼). They were interpolated to 4×4×4 wavevectors. The long-ranged forces of the Born charges are left out in this cell, where the filled and empty levels at that k-point, which may be a defect's, lie within 0.5 eV, and the levels there are smeared by 0.05 eV. A mode's diffusivity sums its couplings to the others by the heat flux, and we gave that sum's delta function a Gaussian's standard deviation of 1.5 meV, which is four spacings of the lower half of the modes. The modes have Bose–Einstein statistics, and the structure is frozen at every temperature. Anharmonicity, the long free paths of sound waves, any electrons' heat and a film's interfaces are left out.", "known_error": "It failed its check, and can read far too low. For 17 films of silicon nitride, silicon and carbon at room temperature, it gave a median 0.7 of the measured value, and 0.4 to 1.0 for eight in ten. It told them apart no better than one constant does. Hydrogenated silicon came out at a third of the measured value, and a bulk diamond-like carbon at under a tenth. Three carbon films read 0.8 to 1.5 at room temperature, and 0.4 to 0.9 at 100 K.", "cautions": ["Some of these results are doubtful; see the notes after them."], "at_300_k_w_per_m_k": 0.933, "along_x_y_and_z_at_300_k_w_per_m_k": [0.923, 1.02, 0.854], "by_temperature_w_per_m_k": {"100 K": 0.424, "150 K": 0.639, "200 K": 0.781, "250 K": 0.872, "300 K": 0.933, "400 K": 1.01, "500 K": 1.04, "600 K": 1.07}, "notes_on_the_results": {"cautions": ["In this cell, halving or doubling the Gaussian changes the value at 100 K by 17%."]}}, "notes_on_the_results": {"remarks": ["One melt gave no relaxation. The relaxation stalled.", "The cells that count have small voids, as 2% of their volume lies over 2.5 Å from any atom."]}, "run_times": ["r²SCAN+rVV10 relaxation, perturbation theory and Allen–Feldman sums in our DFT code (100 atoms): 489 s on 16 vCPUs (AMD EPYC)."]}